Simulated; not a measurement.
{"property": "migration barrier of a dopant or an impurity", "host": "TiN", "host_structure": "rock-salt", "guest": "As", "defect": "As on a site of N, paired with a vacancy of N", "definition": "The highest point of the lowest path that was found on which the guest can travel without end in at least one direction, counted from the defect's lowest form (a form is a relaxed local minimum). As for diffusion in equilibrium, the path needn't pass through that form, though a guest that starts there has to get out of it first. Only paths on which the vacancy stays within 4.3 Å of the guest's site count, so the path has any way that the vacancy needs round the guest as well as their exchange. At most one host atom may be on a site of another element, and it has to stay near the guest. It leaves out the energy to form the vacancy.", "method": "Plane-wave PAW DFT in our DFT code, on the host's r²SCAN lattice, with the supercell fixed and all atoms free. Forms were relaxed from many starts and joined by climbing-image elastic bands, in r²SCAN at 420 eV, in 128 sites with 2×2×2 k-points. In all it took 9 relaxations and 11 bands in r²SCAN. r²SCAN's barrier is from single points on the deciding structures, at 520 eV with 4×4×4 k-points. It has no spin polarisation. There is no zero-point, thermal, spin–orbit or added dispersion term.", "known_errors": "r²SCAN missed 10 measured activation energies of solutes in Cu and Al by 0.23 eV on average (at worst 0.56 too low). No other host was checked. The search can miss a lower form or path. A second one, with other random starts and twice the effort, moved 3 of 97 barriers by over 0.1 eV. VASP, on the same structures, came within 0.02 eV of 18 r²SCAN barriers of closed-shell defects in hosts with a gap, on average, and 0.11 at worst.", "migration_barrier_eV": {"r2SCAN": 3.55}, "r2SCAN_barrier_is_for_travel": "in all three dimensions", "highest_hop_in_which_the_guest_moves": {"top_over_the_lowest_form_eV": {"r2SCAN": 3.29}, "top_over_its_own_lower_end_in_r2SCAN_as_relaxed_eV": 3.33}, "directions": {"about": "These are r²SCAN's as relaxed, and those by extent count from form A. Directions and planes are in the conventional cell, and stand for their equivalents, which together may span more dimensions than one path does. All but the lowest had a lighter search, and so are upper bounds.", "r2SCAN_barriers_by_extent_of_travel_eV": {"in all three dimensions": 3.59}}, "path": {"about": "Structures and energies here are r²SCAN's as relaxed, before the final single points, and energies count from form A. A letter stands for all of a form's copies by symmetry, and a hop may be taken either way. Up to five of the lowest forms are listed, with those on the path. Other atoms than those named may lie well off their sites.", "forms": {"A": {"r2SCAN_energy_eV": 0.0, "is": "As on a site of N, with a site of N empty 3.0 Å from its own. Nearest to the guest are 6 Ti at 2.30 to 2.35 Å."}, "B": {"r2SCAN_energy_eV": 0.11, "is": "As on a site of N, with a site of N empty 4.2 Å from its own. Nearest to the guest are 6 Ti at 2.31 to 2.35 Å."}}, "hops": [{"hop": 1, "between": ["A", "A"], "largest_moves": "N by 3.0 Å", "r2SCAN_energies_along_it_eV": [0.0, 1.0, 3.0, 3.59, 3.59, 3.28, 1.81, 0.66, 0.0], "is_the_highest": true}, {"hop": 2, "between": ["A", "A"], "largest_moves": "As by 2.8 Å", "r2SCAN_energies_along_it_eV": [0.0, 0.5, 2.47, 3.33, 2.76, 1.48, 0.5, 0.01]}], "a_sequence_of_hops_that_repeats": [1, 2], "at_the_highest_saddle": "Nearest to the guest are 6 Ti at 2.30 to 2.39 Å."}, "r2SCAN_as_relaxed_by_sites_in_the_supercell_eV": {"128": 3.59}, "structures": {"about": "The cells are the host's r²SCAN ones. The atoms are those within 4.5 Å of the guest, in Å from it, as r²SCAN relaxed them. The saddle needn't lie beside the lowest form.", "space_group": "Fm-3m (225)", "conventional_cell_ang": [[4.233, 0.0, 0.0], [0.0, 4.233, 0.0], [0.0, 0.0, 4.233]], "supercell_ang": [[0.0, 8.465, 8.465], [8.465, 0.0, 8.465], [8.465, 8.465, 0.0]], "lowest_form": ["As 0.00 0.00 0.00", "Ti -0.20 2.29 0.00", "Ti 2.29 -0.20 0.00", "Ti -0.07 -0.07 -2.33", "Ti -0.07 -0.07 2.33", "Ti -2.35 -0.06 0.01", "Ti -0.06 -2.35 0.01", "N 2.08 -0.06 2.13", "N 2.08 -0.06 -2.13", "N -0.06 2.08 -2.13", "N -0.06 2.08 2.13", "N 2.09 -2.22 0.00", "N -2.22 2.09 0.00", "N -0.06 -2.20 -2.14", "N -2.20 -0.06 -2.14", "N -0.06 -2.20 2.14", "N -2.20 -0.06 2.14", "N -2.19 -2.19 0.00", "Ti 2.05 2.05 2.19", "Ti 2.05 2.05 -2.19", "Ti 2.06 -2.17 2.13", "Ti -2.17 2.06 2.13", "Ti 2.06 -2.17 -2.13", "Ti -2.17 2.06 -2.13", "Ti -2.17 -2.17 -2.12", "Ti -2.18 -2.18 2.12", "N 4.26 -0.05 0.00", "N -0.06 4.26 0.00", "N -0.06 -0.06 4.31", "N -0.06 -0.06 -4.31", "N -0.06 -4.35 0.00", "N -4.35 -0.06 0.00"], "highest_saddle": ["As 0.00 0.00 0.00", "Ti 2.26 -0.30 -0.31", "Ti -0.29 -0.06 2.30", "Ti -0.29 2.30 -0.07", "Ti -0.16 -2.36 -0.08", "Ti -0.16 -0.06 -2.36", "Ti -2.39 -0.06 -0.07", "N 2.51 1.13 0.84", "N -0.15 2.09 2.09", "N -0.14 -2.18 2.07", "N -0.14 2.08 -2.19", "N 2.01 -2.28 -0.09", "N 2.01 -0.07 -2.27", "N -2.30 -0.05 2.08", "N -2.29 2.09 -0.06", "N -0.15 -2.20 -2.21", "N -2.27 -2.19 -0.06", "N -2.27 -0.05 -2.21", "Ti 1.97 -2.26 2.06", "Ti 1.91 2.21 2.20", "Ti 1.96 2.07 -2.29", "Ti -2.24 2.08 2.08", "Ti 1.98 -2.23 -2.24", "Ti -2.24 -2.17 2.06", "Ti -2.24 2.06 -2.19", "Ti -2.27 -2.17 -2.19", "N -0.14 -0.05 4.26", "N 4.26 -0.16 -0.16", "N -0.14 4.27 -0.06", "N -0.15 -4.36 -0.06", "N -0.16 -0.05 -4.36", "N -4.42 -0.06 -0.07", "Ti 3.99 0.04 1.98"]}, "warnings_in_any_run_including_those_set_aside": {"cutoff_below_recommended": "The cutoff of 420 eV is below the recommended 500 eV.", "neb_end_point": "The last end point has a residual force of 0.0955 eV/Å, so the barrier from this end point is underestimated."}, "run_times": ["a stretch of the search, which is many r²SCAN relaxations and elastic bands, in our DFT code, 2 runs (127 atoms): 2,607 to 5,961 s each on 16 vCPUs (AMD EPYC).", "r²SCAN single point, at the higher cutoff and on the finer mesh, in our DFT code, 4 runs (127 atoms): 393 to 534 s each on 16 vCPUs (AMD EPYC)."]}